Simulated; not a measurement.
{"film": "W", "face": "W(110)", "precursor": "WCl5", "co_reactants": ["chd"], "abbreviations": {"chd": "1,3-cyclohexadiene, C6H8", "C6H6": "benzene, C6H6"}, "about": "A calculated cycle of thermal atomic layer deposition (ALD), in growth on one face of the film itself, so it says nothing of nucleation on another material. Its values are calculated, and use a measurement only where they say so. The precursor and the process may never have been tried, and volatility wasn't calculated. * marks an adsorbed species, (g) a gas and (s) a solid. Formulas show which atoms are joined, and no multiple bonds.", "caveat": "In rev-vdW-DF2's tests of this slab with Cl, CO and an adatom, a finer k-mesh than the energies' moved an energy of adsorption by up to 0.04 eV (2.1%), a wider cell (where the site was the same) by 0.010 eV (0.5%), and more held layers by 0.02 eV (0.8%), where the percentages are of those energies' mean size.", "series": ["Thermal ALD on W(110) with chd, in which the metal's precursor changes", "Thermal ALD on W(110) from WCl5, in which the co-reactant changes", "Thermal ALD from WCl5 and chd, in which the film or its face changes"], "conditions": "WCl5 at 10 Pa for 2 s, then chd at 100 Pa for 10 s, each followed by 5 s in vacuum.", "method": {"slab": "The slab was cut from the crystal at rev-vdW-DF2's lattice (a = 3.172 Å), and is 6.7 Å thick, with its lowest 50% of atoms held.", "dft": "Plane-wave PAW DFT in our DFT code. Each adsorbed fragment and each step was calculated alone on a slab about 11 to 14 Å wide. Learned potentials proposed poses and paths, and rev-vdW-DF2 gave the structures and the adsorbates' harmonic vibrations. r²SCAN+rVV10, optB88-vdW and RPBE are single points on those. optB88-vdW is close kin to rev-vdW-DF2, so their agreement shows little. RPBE has no dispersion, and can leave a molecule unbound on those structures, which acts as a false barrier to its landing, so its kinetics means little for bulky precursors.", "network": "The steps were listed by rule: the loss of each ligand, the scissions of small fragments, chosen transfers of H and of ligands, and the ways to volatile products. A step outside that list may be faster. A metal complex or silane that any of our cycles doses is taken only in the pose in which it lands, even where a step makes it on the face. Some have a form that is lower by 0.2 to about 2 eV, so such a step can be far too slow. A larger ligand breaks down only by the one or two routes that a rough search with the learned potential PET-MAD found easiest, and takes H in one order. That choice matters: for one Ru precursor, adding other cycles' carbon fragments cut the growth 7 to 600 times, and the precursor's own deposition thousands of times.", "rates": "Harmonic transition-state theory, on the adsorbates' own modes less a saddle's lowest, with those under 50 cm⁻¹ raised to that, and ideal gases with their full entropy. There's no tunnelling, and equivalent paths count once. Diffusion and a molecule's landing in its adsorbed state are assumed to have no barrier. An atom joins or leaves a solid, with no barrier, as a bare adatom. On a flat face a lone one usually lies well above the solid, so the last ligand may leave more easily at a real step or island. A metal atom can also do so with one of the face's O, as at a kink, and in a further run with one halogen. Either can give etching, which may or may not be real. Where DFT's layers of a compound film's own elements, or of Al or Zn, gather into islands, atoms also pass straight between those and the solids, which can speed etching as well as growth, though a step's values are a lone adatom's. Other atoms first have to leave theirs.", "simulation": "Our own mean-field rate equations, with 15 sites a nm² and nothing fitted to measurements, ran from the clean face for up to 100 cycles. Residues can go on building up for thousands, so even a growth that isn't marked as still changing may later fall, or stop. By-products never return, one with a metal, Si or B but no C or H leaves no faster than its vapour pressure in that functional allows (where it isn't also a reactant, and the calculated solids and 100 Pa of O2 can make it up; RPBE's is often many powers of ten above the others', and can give false etching), and the face keeps its structure. In a cycle, residues stay on top and block the face, and a solid that their chemical potentials favour is only noted. The precursor was also run by itself, on the steps that all its cycles on this face share, and once more with its metal's carbides, nitrides, oxides and phosphides free to grow and one atomic layer of the film within reach. Any carbon of its own can also become graphite, with no barrier, in a third such run, and in no other. In those three its own O, and its N except on a nitride, are crowded as its other fragments are. No other solid has a surface of its own, so the model can miss the growth of an oxide that ends a real window. The cycles ended sooner only where they repeated exactly, or were very slow to integrate. Any others are marked as still changing if their deposit varied by over 5% plus 0.005 atoms a nm² in the last 30, unless they swing. A swing's mean can depend on the time steps. Bare foreign adatoms that are under 1e-20 a site name no solid, unless the face also holds islands of them, or bare carbon chains.", "crowding": "A fragment's binding weakens as in DFT's layers of it, or of one with the same two or more atoms other than H, and steeply beyond the densest, which a small cell can make too sharp for a large ligand. Any other, and NH3, is raised by the layer's spreading pressure times its van der Waals footprint, and if it's volatile by at most its binding. Any attraction in DFT's layers is left out, unless single atoms gather into islands. A gas with a calculated vapour pressure counts as volatile above 1e-4 Pa, a sharp switch that can itself start or stop the growth. Only this cycle's own layers lend their curves, so another cycle on this face may crowd the same fragment differently. A molecule that may lie on top of the layer takes almost no room, so one that evaporates slowly can pile up past a layer. A metal complex's saddle is raised as its reactants are, and any other by the mean of its two sides. There are no hydrogen bonds between unlike species, so NH3 and H2O are hindered too much. In 5678 of our rev-vdW-DF2 calculations of a fragment or a saddle in a layer of another, made after this rule was chosen, the mean rise was 0.52 eV, and 0.80 eV by this rule, whose mean error was 0.50 eV (77% of the rises' mean size). 40% of those layers were of O, CO, Cl or F, and 75% on pure metals. A full layer can jam, since a step's products need their whole size in it, which can give a false lack of growth. Growth can be very sensitive to those sizes: making one residue 7% smaller cut one cycle's a hundredfold, and giving fragments that differ only in H their own sizes, in place of one, moved some onsets by over 200 K, in several functionals alike. The model also assumes that H crowds only H, that bare metal atoms crowd only each other, that a co-reactant's own O, N, halogen, Si, B, Al or Zn species crowd only each other (but for O beside a halide or oxide precursor), and that all the rest crowd each other. In DFT's layers those groups do crowd each other. The assumption stands in for a real layer's defects and for reactions on top of it, so the groups' amounts can add up to more than a real face holds. One further run has a single group. Where a layer was calculated in two cells, and its lone fragment binds more strongly in the wider one than in the narrower, that gain is left out, as is any smaller repulsion."}, "checks_against_measurements": ["This model missed our pass mark against published processes (70% of each outcome right, and temperatures within 50 K, better than guessing their median and 75% in order). So did an earlier version, whose cases guided its changes. It ran at its own doses, on flat faces, and is fitted to no case, but wasn't built blind to any. Growth counted, self-limited or not, at any temperature that the paper tried, unless one foreign solid stayed favoured. The figures are rev-vdW-DF2's. Its new cases are too few for a pass. Of 6 processes that grew the metal, it grew it in 3, but all of those are just old cases with one more dose. In 6 that grew an oxide or a nitride, it grew no metal, but nothing else either. For 7 precursors, its temperatures of decomposition were a mean 219 K from the published ones (42% of the absolute temperature; +162 K with its sign), or 120 K (23%; +40 K) if their carbon can become graphite, against 85 K for guessing their median. Many of the published ones are only upper bounds, and one is disputed. On the old cases, which are no test of the changes, it grew the metal in 19 of the 24 that did (RPBE in 4, and rev-vdW-DF2 in 2 if every adsorbate crowds every other), and wrongly in 3 of the 11 that didn't. It was off by 78 K (16%; +58 K) in 18 lowest reported temperatures of growth, against 47 K for guessing, and by 267 K (50%; +255 K) in 8 of decomposition, or 126 K (24%; +37 K) with graphite, against 86 K. Temperatures outside 50 to 650 °C count as those ends, and without graphite 9 of the 15 precursors didn't decompose below 650 °C. Most of the processes that grew the metal burn the ligands of Ru, Rh or Ir, and none confirms the model's growth from a chloride, or of a silicide or an aluminide.", "The model also missed our pass mark on published processes for Co, Cu, Ni, Pt, W and four nitrides, with no silicide or aluminide among them. They were listed beforehand, but the model was then changed after runs on closely related cycles, and a few weren't calculated. In rev-vdW-DF2 it grew the metal in 13 of 15 that did (7 if every adsorbate crowds every other, and 4 in RPBE), though two of those were only a Cu precursor's own decomposition. The count stayed at 13 until more of nitrogen's steps were added, which made it 14, but that came after these results had been seen, so the gain is no test. It grew the metal in just 2 of 12 more that had been set aside as poorer tests. It grew a conducting nitride in 2 of 10 that did, and only from 450 °C. Of 28 that gave an oxide, another nitride or nothing, it wrongly grew the conductor in 11 (4 with that crowding), and nothing in 14. With O₂ or O₃ as the only co-reactant, all 12 processes of Co, Cu, Ni and W really gave oxides, but it gave the metal in 7. It was off by a mean 122 K (23% of the absolute temperature; +89 K with its sign) in 11 lowest reported temperatures of growth, most of all on the nitrides, against 79 K for guessing their median. In 11 temperatures of decomposition, many only bounds and none on Cu or Ni, it was off by 264 K (51%; +264 K), or 135 K (26%; +84 K) with graphite, against 66 K. Those figures count as 650 °C the 2 that didn't grow below that, and the 7 that didn't decompose (1 with graphite).", "Against the tabulated enthalpies of 26 whole reactions of 12 precursors (halides, carbonyls and RuO₄), for each molecule of precursor, the mean absolute error was 1.57 eV (47% of the mean size) in rev-vdW-DF2, 1.59 (47%) in r²SCAN+rVV10, 1.94 (57%) in optB88-vdW and 1.76 (52%) in RPBE. Every one was too far uphill in every method, so the methods' spread doesn't show this error. VASP repeated three of them in all but RPBE, and was a further 0.05 to 0.36 eV uphill (2% to 13% of the error). In rev-vdW-DF2, 93 differences between them of over 0.3 eV (5.1 on average) were 15% off, and 95% had the right sign. So rev-vdW-DF2 missed our pass mark (0.5 eV and 15%). For 3 that burn two precursors' ligands, the mean absolute error was 5.53 eV (8.9% of the mean size) in rev-vdW-DF2, 4.46 (7.1%) in r²SCAN+rVV10, 5.67 (9.1%) in optB88-vdW and 4.88 (7.8%) in RPBE. So rev-vdW-DF2 missed our pass mark (the same).", "Against 15 barriers of small molecules on Ru, Rh, Ir and NiAl, derived from measurements (three are those of functionals that match molecular beams, one of them RPBE), the mean absolute error was 0.41 eV (46% of the mean size) in rev-vdW-DF2, 0.50 (55%) in r²SCAN+rVV10, 0.35 (39%) in optB88-vdW and 0.16 (18%) in RPBE. On average rev-vdW-DF2 put the 7 from the gas 0.56 eV (77%) too low, the 5 splittings on the surface 0.29 eV (31%) too low and the 3 recombinations 0.28 eV (22%) too high. In rev-vdW-DF2, 29 differences between them of over 0.2 eV (0.87 on average) were 58% off, and 86% had the right sign. So rev-vdW-DF2 missed our pass mark (0.2 eV and 25%, with differences under 50% off and 85% right in sign). RPBE met it. Trends between faces are barely tested. No measured case had a halogen, a precursor or a large ligand, or was on Mo or a silicide.", "Against 9 binding energies of H, O and small molecules on Ru, Rh and Ir, derived from measurements, the mean absolute error was 0.33 eV (29% of the mean size) in rev-vdW-DF2, 0.49 (43%) in r²SCAN+rVV10, 0.33 (29%) in optB88-vdW and 0.29 (25%) in RPBE. In rev-vdW-DF2, all of them were too strong. RPBE's error is mostly that of NH₃ and two alkanes, which it binds too weakly or not at all. In rev-vdW-DF2, 7 differences between them of over 0.2 eV (0.61 on average) were 25% off, and 100% had the right sign. So rev-vdW-DF2 missed our pass mark (0.2 eV and 25%, with differences under 50% off and 85% right in sign). Trends between faces are barely tested. No measured case had a halogen, a precursor or a large ligand, or was on Mo or a compound."], "this_network": {"fragments": 49, "steps": {"with a saddle": 56, "with an estimated top": 4, "dropped, since a fragment of theirs falls apart by itself": 1}, "layers": 7}, "how_steps_are_given": "Each functional's list is the reaction energy and the barrier (electronic, in eV), and log10 of the rate constant per second at 200, 300 and 400 °C. All are for the bare face, and count from reactants that lie apart, so crowding changes them. A rate is the constant times each reactant's coverage, and a landing's is for one site at its dose's pressure. The bonds and the prefactor are rev-vdW-DF2's, and the prefactor goes with the electronic barrier at 300 °C. The lists of fastest steps rank only scissions, chosen transfers and desorption, and not additions or most other reverse steps, which may be faster.", "cycle": {"simulation": "rev-vdW-DF2's at 400 °C", "outcome": "no growth of W", "route": "A closed route for one unit of film, which doesn't run at any useful rate. It's pieced together from the commonest steps in any of that simulation's cycles, with a preference for taking up a co-reactant and for ordinary by-products.", "net": {"reaction": "WCl5(g) + 5/2 chd(g) → W(s) + 5/2 C6H6(g) + 5 HCl(g)", "electronic energy, and free energy at 200, 300 and 400 °C with each gas at 1 bar, in eV": {"rev-vdW-DF2": [0.23, -2.61, -3.1, -3.6], "r²SCAN+rVV10": [0.44, -2.41, -2.89, -3.39], "optB88-vdW": [0.51, -2.33, -2.82, -3.32], "RPBE": [-0.12, -2.96, -3.45, -3.95]}, "agreement": "The functionals agree on the sign at 300 °C, where they differ by up to 0.63 eV, or 21% of its mean size.", "by_other_methods": {"about": "Enthalpy at 298 K, partly from measurement. The gases and the solid's free atoms are in each method, in Gaussians, with rev-vdW-DF2's vibrations. The atoms condense by their elements' measured enthalpies of sublimation (CRC Handbook, 2000), and a compound forms from its elements in rev-vdW-DF2. It has no spin–orbit coupling, whose lowering of a heavy atom would put deposition further downhill. No rate or simulation uses it. Against the tabulated enthalpies of 12 reductions of gaseous halides and oxides by H₂, the mean absolute error was 0.46 eV (20% of the mean size) in ωB97M-V, 0.55 (23%) in ωB97M(2) and 0.35 (15%) in CCSD(T). So ωB97M-V missed our pass mark (0.5 eV and 15%). On the 26 reactions by which the slabs' methods were checked, the mean absolute error was 0.72 eV (21% of the mean size) in ωB97M-V, 0.85 (25%) in ωB97M(2) and 0.32 (9.4%) in CCSD(T). On the 3 that burn ligands, the mean absolute error was 1.68 eV (2.7% of the mean size) in ωB97M-V, 1.68 (2.7%) in ωB97M(2) and 0.32 (2.1%) in CCSD(T) (on the 1 that gave a value). No scored case had Rh or Ir.", "enthalpy_at_25_°C_eV": {"CCSD(T)": -0.68, "ωB97M-V": -0.87, "ωB97M(2)": -0.39}}}, "doses": [{"dose": "WCl5", "sum": "WCl5(g) → W(s) + 5 Cl*", "steps": [{"step": "WCl5(g) → WCl5*", "rev-vdW-DF2": [-5.7, 0.0, 3.6, 3.6, 3.6], "r²SCAN+rVV10": [-6.14, 0.0, 3.6, 3.6, 3.6], "optB88-vdW": [-5.54, 0.0, 3.6, 3.6, 3.6], "RPBE": [-3.6, 0.0, 3.6, 3.6, 3.6]}, {"step": "WCl5* → WCl4* + Cl*, with no saddle by assumption", "note": "Many starts of WCl5* fell apart as they relaxed on the learned potential PET-MAD, so the simulation lets it split and rejoin with no saddle, beside any path that has one. DFT didn't test that.", "reaction_energy_eV": {"rev-vdW-DF2": -0.87, "r²SCAN+rVV10": -0.96, "optB88-vdW": -0.84, "RPBE": -0.74}}, {"step": "WCl4* → WCl3* + Cl*", "note": "In DFT further bonds parted beyond its top.", "rev-vdW-DF2": [-0.52, 0.02, 12.6, 12.6, 12.6], "r²SCAN+rVV10": [-0.58, 0.0, 12.8, 12.8, 12.8], "optB88-vdW": [-0.53, 0.03, 12.5, 12.5, 12.6], "RPBE": [-0.84, 0.07, 12.1, 12.2, 12.3], "bonds_at_the_saddle": "W–Cl 2.79 Å", "log10_prefactor": 12.8}, {"step": "WCl3* → WCl2* + Cl*", "rev-vdW-DF2": [-0.89, 0.41, 8.5, 9.3, 9.8], "r²SCAN+rVV10": [-1.0, 0.43, 8.3, 9.1, 9.6], "optB88-vdW": [-0.84, 0.41, 8.5, 9.3, 9.8], "RPBE": [-0.68, 0.56, 6.9, 7.9, 8.6], "bonds_at_the_saddle": "W–Cl 2.46 Å", "log10_prefactor": 12.8}, {"step": "WCl2* → WCl* + Cl*", "rev-vdW-DF2": [0.08, 0.74, 5.3, 6.7, 7.7], "r²SCAN+rVV10": [-0.05, 0.8, 4.7, 6.2, 7.3], "optB88-vdW": [0.09, 0.75, 5.3, 6.7, 7.7], "RPBE": [-0.1, 0.79, 4.8, 6.3, 7.3], "bonds_at_the_saddle": "W–Cl 3.09 Å", "log10_prefactor": 13.2}, {"step": "WCl* → W* + Cl*", "rev-vdW-DF2": [-0.03, 0.47, 7.5, 8.4, 9.0], "r²SCAN+rVV10": [-0.03, 0.55, 6.6, 7.6, 8.3], "optB88-vdW": [0.03, 0.49, 7.3, 8.2, 8.8], "RPBE": [0.32, 0.77, 4.3, 5.7, 6.7], "bonds_at_the_saddle": "W–Cl 2.92 Å", "log10_prefactor": 12.5}, {"step": "W* → W(s)", "reaction_energy_eV": {"rev-vdW-DF2": -1.3, "r²SCAN+rVV10": -1.36, "optB88-vdW": -1.22, "RPBE": -1.2}}]}, {"dose": "chd", "sum": "5/2 chd(g) + 5 Cl* → 5/2 C6H6(g) + 5 HCl(g)", "steps": [{"step": "chd(g) → chd*", "times": "5/2", "rev-vdW-DF2": [-2.73, 0.0, 5.0, 4.9, 4.9], "r²SCAN+rVV10": [-3.2, 0.0, 5.0, 4.9, 4.9], "optB88-vdW": [-2.49, 0.0, 5.0, 4.9, 4.9], "RPBE": [-1.13, 0.0, 5.0, 4.9, 4.9]}, {"step": "chd* → cyclo[CH2CHCHCHCHCH]* + H*", "times": "5/2", "rev-vdW-DF2": [-0.61, 0.22, 11.7, 12.0, 12.2], "r²SCAN+rVV10": [-0.75, 0.26, 11.3, 11.7, 12.0], "optB88-vdW": [-0.53, 0.22, 11.7, 12.0, 12.3], "RPBE": [-0.51, 0.22, 11.7, 12.0, 12.3], "bonds_at_the_saddle": "C–H 1.48 Å", "log10_prefactor": 14.0}, {"step": "cyclo[CH2CHCHCHCHCH]* → C6H6* + H*", "times": "5/2", "rev-vdW-DF2": [-0.84, 0.08, 13.0, 13.0, 13.0], "r²SCAN+rVV10": [-0.91, 0.09, 12.9, 12.9, 13.0], "optB88-vdW": [-0.87, 0.1, 12.7, 12.8, 12.9], "RPBE": [-0.86, 0.09, 12.9, 12.9, 13.0], "bonds_at_the_saddle": "C–H 1.42 Å", "log10_prefactor": 13.7}, {"step": "C6H6* → C6H6(g)", "times": "5/2", "rev-vdW-DF2": [2.53, 2.53, -10.4, -5.7, -2.4], "r²SCAN+rVV10": [2.95, 2.95, -14.9, -9.3, -5.5], "optB88-vdW": [2.29, 2.29, -7.8, -3.5, -0.6], "RPBE": [0.97, 0.97, 6.2, 8.0, 9.3], "log10_prefactor": 16.6}, {"step": "Cl* + H* → HCl*", "times": "5", "rev-vdW-DF2": [2.37, 2.38, -10.8, -6.2, -2.9], "r²SCAN+rVV10": [2.64, 2.66, -13.6, -8.5, -4.9], "optB88-vdW": [2.33, -10.2, -5.7, -2.5], "RPBE": [2.18, 2.19, -8.7, -4.5, -1.5], "bonds_at_the_saddle": "Cl–H 1.32 Å", "log10_prefactor": 14.8}, {"step": "HCl* → HCl(g)", "times": "5", "rev-vdW-DF2": [0.34, 0.34, 10.9, 11.4, 11.7], "r²SCAN+rVV10": [0.43, 0.43, 10.0, 10.6, 11.1], "optB88-vdW": [0.35, 0.35, 10.8, 11.3, 11.6], "RPBE": [-0.07, 0.0, 13.0, 13.1, 13.1], "log10_prefactor": 14.4}]}]}, "competing_reactions": {"fastest_steps_of_each_reactant_and_ligand": {"WCl5*": [{"step": "WCl5* → WCl4* + Cl*, with no saddle by assumption", "values": "as above"}, {"step": "WCl5* → WCl4* + Cl*", "rev-vdW-DF2": [-0.87, 0.1, 11.7, 11.9, 12.0], "r²SCAN+rVV10": [-0.96, 0.07, 12.1, 12.2, 12.3], "optB88-vdW": [-0.84, 0.11, 11.6, 11.8, 12.0], "RPBE": [-0.74, 0.13, 11.4, 11.6, 11.8], "bonds_at_the_saddle": "W–Cl 2.78 Å", "log10_prefactor": 12.8}, {"step": "WCl5* + H* → WCl4* + HCl*", "note": "Its top isn't a converged saddle, but is held where a learned potential's was.", "rev-vdW-DF2": [1.51, -5.0], "r²SCAN+rVV10": [1.68, 2.44, -10.7, -6.0, -2.8], "optB88-vdW": [1.48, 2.29, -9.0, -4.7, -1.6], "RPBE": [1.44, 2.26, -8.7, -4.4, -1.4], "log10_prefactor": 15.4}, {"step": "WCl5* → WCl5(g)", "rev-vdW-DF2": [5.7, 5.7, -41.7, -31.3, -24.0], "r²SCAN+rVV10": [6.14, 6.14, -46.4, -35.2, -27.3], "optB88-vdW": [5.54, 5.54, -40.0, -29.9, -22.8], "RPBE": [3.6, 3.6, -19.3, -12.8, -8.3], "log10_prefactor": 18.8}], "chd*": [{"step": "chd* → cyclo[CH2CHCHCHCHCH]* + H*", "values": "as above"}, {"step": "chd* → chd(g)", "rev-vdW-DF2": [2.73, 2.73, -11.1, -6.0, -2.4], "r²SCAN+rVV10": [3.2, 3.2, -16.1, -10.1, -5.9], "optB88-vdW": [2.49, 2.49, -8.6, -3.9, -0.6], "RPBE": [1.13, 1.13, 5.9, 8.1, 9.6], "log10_prefactor": 18.0}]}, "the_precursor_alone": {"about": "One dose and purge of the precursor on the clean face at 400 °C, in rev-vdW-DF2's simulation.", "gases_given_off_less_taken_up_per_nm2": {"WCl5(g)": -5.9, "WCl4(g)": 4.0, "Cl2(g)": 1.4}, "left_on_each_nm2": {"Cl*": 10}, "doubt": "For its gases to leave at 400 °C, the model's crowding has to weaken their binding: WCl4's by at least 2.8 eV and Cl2's by at least 3.4 eV. On a real face they may stay, or react in another way.", "one_of_its_routes": "WCl5(g) → WCl4(g) + Cl*", "steps": [{"step": "WCl5(g) → WCl5*", "values": "as above"}, {"step": "WCl5* → WCl4* + Cl*, with no saddle by assumption", "values": "as above"}, {"step": "WCl4* → WCl4(g)", "rev-vdW-DF2": [5.45, 5.45, -38.6, -28.6, -21.7], "r²SCAN+rVV10": [5.6, 5.6, -40.1, -29.9, -22.8], "optB88-vdW": [5.3, 5.3, -36.9, -27.3, -20.5], "RPBE": [3.36, 3.36, -16.3, -10.2, -6.0], "log10_prefactor": 19.3}]}, "by_thermodynamics": {"about": "Each reactant's most favourable overall reaction by itself or with the film, whatever its rate, among the calculated solids and this network's gases, by rev-vdW-DF2's free energy at 300 °C.", "WCl5": "none", "chd": {"reaction": "6 W(s) + chd(g) → 6 WC(s) + 4 H2(g)", "electronic energy, and free energy at 200, 300 and 400 °C with each gas at 1 bar, in eV": {"rev-vdW-DF2": [-3.24, -5.51, -5.78, -6.07], "r²SCAN+rVV10": [-2.88, -5.15, -5.43, -5.71], "optB88-vdW": [-2.98, -5.25, -5.52, -5.81], "RPBE": [-1.02, -3.29, -3.57, -3.85]}, "agreement": "The functionals agree on the sign at 300 °C, where they differ by up to 2.21 eV, or 44% of its mean size."}}, "decomposition_in_the_gas": {"method": "Single points in Gaussian bases in our DFT code, on PBE0-D3(BJ) structures, for the single steps that a search with the learned potential OrbMol-v2 found likeliest. Saddles have transition-state theory's rates, and bonds that break without one a ceiling, from rejoining at every collision. The rates are for 10 Pa of the vapour in 100 Pa of N2, and are forward ones alone, so less is lost where the products rejoin. Surfaces, chains and routes of several steps aren't counted, and can be far faster. Against 5 measured rates of silanes' and aluminium alkyls' eliminations at high pressure, the rates were off by a mean factor of 18.1 in ωB97M-V, 19.8 in PBE0-D3(BJ) and 86.0 in r²SCAN-D4. As free-energy barriers, in ωB97M-V, 8 differences between them of over 0.2 eV (0.68 on average) were 29% off, and 100% had the right sign. So ωB97M-V missed our pass mark (tenfold, with differences under 50% off and 85% right in sign). No transition metal's rate was checked, nor the slowing at low pressure. These rates aren't in the simulation.", "WCl5": {"fastest_at_400_°C": "WCl5 → WCl4 + Cl", "log10 of a ceiling on the calculated channels' forward rate per second at 200, 300 and 400 °C": {"ωB97M-V": [-11.3, -6.5, -3.4], "PBE0-D3(BJ)": [-12.7, -7.7, -4.2], "r²SCAN-D4": [-14.1, -8.8, -5.2], "ωB97M(2)": [-12.9, -7.8, -4.4], "CCSD(T)": [-11.7, -6.9, -3.6]}}, "chd": {"fastest_at_400_°C": "chd → cyclo[CH2CHCHCHCHCH] + H", "doubts": ["A molecule with a ring or a multiple bond often falls apart fastest by a shift of hydrogen, a retro-ene step or its ring's opening, which the total lacks."], "log10 of a ceiling on the calculated channels' forward rate per second at 200, 300 and 400 °C": {"ωB97M-V": [-17.9, -11.9, -7.6], "PBE0-D3(BJ)": [-15.8, -10.2, -6.2], "r²SCAN-D4": [-14.8, -9.3, -5.4], "ωB97M(2)": [-18.4, -12.3, -7.9], "CCSD(T)": [-18.5, -12.3, -8.0]}}}}, "simulated_growth": {"about": "Simulated every 25 °C. Growth is the metal's atoms a nm² in the last cycle, and counts from 0.15. It's unlimited, as in chemical vapour deposition, if it's over 30 or if a dose of the precursor by itself still deposits over a quarter as much after 200 to 1,900 s of it, on the shared steps, which lack any traps or routes that this cycle's add. That deposit may then still be changing, by tenfold or more. What one reactant deposits otherwise is named at about that share, and etching is a net loss of the metal. Such rates assume an endless supply of gas. Self-limited growth needn't be saturated, since the cycle may clear the residues that stop a reactant by itself. A window is where growth is self-limited, the metal's share of the deposit is within 9 at.% of the film's, the precursor doesn't go on depositing with its residues, and no foreign solid is named. One is named only if it's favoured at the end of every dose (in unlimited growth, of the precursor's), among the elements and the incomplete set of compounds, nearly all binary, that were calculated. The face also has to hold over one atom a nm² of each of its foreign elements, even if only in whole ligands, so a solid may be favoured within a window too. Of several, the one that gains most for each of its atoms is named, though another may be more stable. All four functionals put every checked deposition from a halide, a carbonyl or RuO4 too far uphill, by about half of its enthalpy's mean size, so a lack of growth, or etching, may be false even where they agree.", "doubt": "WCl4 leaves as fast as its vapour pressure in the model allows at 125 °C in rev-vdW-DF2; 75 °C in r²SCAN+rVV10; 150 °C in optB88-vdW. That rate is an upper bound, and the pressure can be several powers of ten off, so any etching, onset or end of growth there is unsure. Up to 400 °C the film is etched as WCl4 in only some functionals (375 to 400 °C in RPBE), so that may be their error.", "rev-vdW-DF2": {"outcomes": {"50 to 125 °C": "no growth of W", "150 °C": "no growth of W, with solid WCl3 favoured", "175 °C": "no growth of W, with solid WCl4 favoured", "200 to 275 °C": "no growth of W, with solid WCl3 favoured", "300 to 400 °C": "no growth of W", "425 to 450 °C": "no growth of W, with solid WC favoured", "475 to 500 °C": "no growth of W, with solid C favoured", "525 to 650 °C": "no growth of W, with solid WC favoured"}, "°C": [100, 150, 200, 250, 300, 350, 400], "W in a cycle": [0, 0, 0, 0, 0, 0, 0], "W from the precursor alone": [0, 0, 0, 0, 0, 0, 0], "at_400_°C_where_the_cycles_give_no_growth": {"left_on_each_nm2": {"Cl*": 10}, "most_limiting_step": "None was confirmed. Making chd* → cyclo[CH2CHCHCHCHCH]* + H* ten times faster both ways raises the growth a few cycles later from -0.0019 to 0.004, the most of 12 tried that pile up no residue, but that gain fades. Over the last 20 of 200 more cycles the mean growth is 0.0023 with that haste, and -0.0019 without. No other step was followed so long."}}, "r²SCAN+rVV10": {"outcomes": {"50 to 100 °C": "no growth of W", "125 °C": "no growth of W, with solid WCl4 favoured", "150 to 250 °C": "no growth of W, with solid WCl3 favoured", "275 to 350 °C": "no growth of W, with solid WCl2 favoured", "375 to 425 °C": "no growth of W", "450 °C": "no growth of W, with solid WC favoured", "475 to 550 °C": "no growth of W, with solid C favoured", "575 to 650 °C": "no growth of W, with solid WC favoured"}, "°C": [100, 150, 200, 250, 300, 350, 400], "W in a cycle": [0, 0, 0, 0, 0, 0, 0], "W from the precursor alone": [0, 0, 0, 0, 0, 0, 0], "still_changing_in_the_last_cycle": "450 °C", "at_400_°C_where_the_cycles_give_no_growth": {"left_on_each_nm2": {"Cl*": 10}}}, "optB88-vdW": {"outcomes": {"50 to 150 °C": "no growth of W", "175 °C": "no growth of W, with solid WCl2 favoured", "200 to 325 °C": "no growth of W, with solid WCl3 favoured", "350 to 450 °C": "no growth of W", "475 to 650 °C": "no growth of W, with solid C favoured"}, "°C": [100, 150, 200, 250, 300, 350, 400], "W in a cycle": [0, 0, 0, 0, 0, 0, 0], "W from the precursor alone": [0.0057, 0.015, 0, 0, 0, 0, 0], "at_400_°C_where_the_cycles_give_no_growth": {"left_on_each_nm2": {"Cl*": 10}}}, "RPBE": {"outcomes": {"50 to 350 °C": "no growth of W", "375 to 400 °C": "etching", "425 to 650 °C": "etching, with solid WC favoured"}, "°C": [100, 150, 200, 250, 300, 350, 400], "W in a cycle": [0, 0, 0, 0, 0, -0.12, -0.44], "W from the precursor alone": [0, 0, 0, 0, 0, -0.014, -0.4], "at_350_°C_where_the_cycles_give_no_growth": {"left_on_each_nm2": {"Cl*": 8.6}}}, "rev-vdW-DF2, if every adsorbate crowds every other": {"50 to 125 °C": "no growth of W", "150 to 175 °C": "no growth of W, with solid WCl4 favoured", "200 to 275 °C": "no growth of W, with solid WCl3 favoured", "300 to 450 °C": "no growth of W", "475 °C": "no growth of W, with solid WC favoured", "500 to 550 °C": "no growth of W, with solid C favoured", "575 to 650 °C": "no growth of W, with solid WC favoured"}, "rev-vdW-DF2, if a metal atom can join or leave the film with one halogen, as at a kink": {"50 to 125 °C": "no growth of W", "150 to 175 °C": "no growth of W, with solid WCl4 favoured", "200 to 275 °C": "no growth of W, with solid WCl3 favoured", "300 to 400 °C": "no growth of W", "425 °C": "no growth of W, with solid WC favoured", "450 to 500 °C": "no growth of W, with solid C favoured", "525 to 650 °C": "no growth of W, with solid WC favoured"}}, "one_simulated_cycle": {"about": "Cycle 3 of rev-vdW-DF2's simulation at 400 °C, on each nm². Only the largest amounts are given.", "doses": [{"dose": "WCl5", "gases_given_off_less_taken_up": {"WCl5(g)": -3.1, "WCl4(g)": 3.1, "Cl2(g)": 1.4}, "left_after_its_purge": {"Cl*": 10}}, {"dose": "chd", "gases_given_off_less_taken_up": {"chd(g)": -3.0, "C6H6(g)": 3.0, "H2(g)": 2.9, "HCl(g)": 0.31}, "left_after_its_purge": {"Cl*": 10}}]}, "simulated_window_up_to_400_°C": {"rev-vdW-DF2": "none", "r²SCAN+rVV10": "none", "optB88-vdW": "none", "RPBE": "none", "agreement": "No functional has one.", "rev-vdW-DF2, if every adsorbate crowds every other": "none", "rev-vdW-DF2, if a metal atom can join or leave the film with one halogen, as at a kink": "none"}}